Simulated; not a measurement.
{"formula": "Ca2In3Bi3", "space_group": "Pmmm", "property": "electric field gradients and quadrupole couplings", "method": {"name": "r²SCAN+rVV10", "program": "dft", "known_error": "In our tests on 74 crystals, 83 quadrupole couplings of various elements lay typically 10% from the measured ones, and within 25% four times in five, though small ones can be far off."}, "notes": ["The gradients are for atoms at rest. Vzz is the tensor's principal value of largest size. A coupling is the size of eQVzz/h, for the isotope's tabulated quadrupole moment Q (Stone, IAEA, INDC(NDS)-0833, 2021, and for Bi arXiv:2503.19488). A site's number counts its element's sites in the structure's order. The gradients are calculated with harder PAW data than usual, which can change the gradients at elements other than Bi by about a tenth.", "Spin–orbit coupling is left out, which can move the gradients at and beside In and Bi. In our tests it moved some heavy elements' by next to nothing, and Bi's in Bi₂Se₃ by over half.", "At Ca, In1 and In2, a coarser mesh of k-points may change the gradient by up to a quarter, or by 0.04 × 10²¹ V/m² where it is small."], "structure": {"cell": {"a": 4.715, "b": 5.101, "c": 9.386}, "sites": [["Ca", "2q", 0, 0, 0.2505], ["In", "1e", 0, 0.5, 0], ["In", "2t", 0.5, 0.5, 0.2388], ["Bi", "1b", 0.5, 0, 0], ["Bi", "1d", 0.5, 0, 0.5], ["Bi", "1g", 0, 0.5, 0.5]], "relaxed_in": "r²SCAN+rVV10", "starting_structure": "a calculated one from the Alexandria database"}, "values": {"sites": {"Ca": {"Vzz_1e21_V_per_m2": 0.78, "asymmetry": 0.27, "isotope": "43Ca", "quadrupole_coupling_size_MHz": 0.767, "highest_NQR_line_MHz": 0.163}, "In1": {"Vzz_1e21_V_per_m2": -11.6, "asymmetry": 0.17, "isotope": "115In", "quadrupole_coupling_size_MHz": 217, "highest_NQR_line_MHz": 36.1}, "In2": {"Vzz_1e21_V_per_m2": -5.94, "asymmetry": 0.72, "isotope": "115In", "quadrupole_coupling_size_MHz": 111, "highest_NQR_line_MHz": 17.7}, "Bi1": {"Vzz_1e21_V_per_m2": 51.8, "asymmetry": 0.09, "Vzz_axis": "along b", "isotope": "209Bi", "quadrupole_coupling_size_MHz": 528, "highest_NQR_line_MHz": 88.0}, "Bi2": {"Vzz_1e21_V_per_m2": 65.6, "asymmetry": 0.44, "Vzz_axis": "along b", "isotope": "209Bi", "quadrupole_coupling_size_MHz": 669, "highest_NQR_line_MHz": 110}, "Bi3": {"Vzz_1e21_V_per_m2": 41.6, "asymmetry": 0.78, "Vzz_axis": "along a", "isotope": "209Bi", "quadrupole_coupling_size_MHz": 425, "highest_NQR_line_MHz": 67.2}}}, "ground_state": {"method": "r²SCAN+rVV10", "program": "dft", "energy_above_hull_meV_per_atom": 61, "magnetic_order": "none"}, "notes_on_the_results": {"notes": ["By Löwdin's projections, Bi1's p orbital along the axis of Vzz holds 0.95 electrons, and the two across it 1.20 each on average; Bi2's p orbital along the axis of Vzz holds 0.93 electrons, and the two across it 1.22 each on average; Bi3's p orbital along the axis of Vzz holds 0.95 electrons, and the two across it 1.14 each on average. These counts move charge from anions to cations, so they compare only between sites with like neighbours, and to about 0.03 electron. In our tests such counts followed large changes of a gradient, but not always those of about 10%."]}, "run_times": {"this_property": ["r²SCAN+rVV10 single point with electric field gradients, 2 runs (8 atoms, 800 eV cutoff): 31 s (800 k-points) and 55 s (1,764 k-points) on 16 vCPUs (AMD EPYC).", "r²SCAN+rVV10 single point (8 atoms, 392 k-points): 35 s on 4 vCPUs (AMD EPYC).", "Together these used 25 vCPU-minutes."]}}